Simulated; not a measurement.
{"material": "amorphous Ge₄₇Se₅₃", "nominal_atomic_percent": {"Ge": 47.0, "Se": 53.0}, "how_its_cells_were_made": "A learned potential (a NEP) cooled 6 melts of about 100 atoms (starting temperature 1200 K) at 0.7 K/ps, under 0.3 GPa, and another, PET-MAD, annealed them. VASP, in r²SCAN+rVV10 without spin, then relaxed each glass's atoms and volume at 0 K. The melts were cooled under a load, which was chosen to bring six trial glasses near their measured densities. So fast a quench leaves more disorder than a real glass has, and the composition may really crystallise or unmix.", "cell": "Number 4 of 6. One cell's values scatter about the glass's.", "atoms_in_the_cell": {"Ge": 47, "Se": 53}, "structure": {"method": "A learned potential's quench, last relaxed in r²SCAN+rVV10 by our DFT code.", "cubic_cell_side_angstrom": 13.89, "positions_angstrom": {"Ge": [[0.03, 10.3, 0.33], [3.57, 7.34, 10.28], [10.58, 2.54, 6.41], [4.89, 12.86, 2.92], [3.51, 6.77, 7.66], [12.48, 0.25, 1.34], [0.17, 5.61, 11.33], [2.53, 13.3, 1.99], [8.63, 8.93, 7.96], [7.37, 5.89, 12.54], [8.34, 0.47, 7.96], [4.84, 6.03, 12.21], [7.36, 12.02, 5.48], [1.82, 1.66, 9.58], [13.86, 9.23, 4.39], [12.12, 1.56, 8.61], [4.89, 3.57, 4.01], [0.78, 0.94, 6.24], [13.84, 11.34, 7.32], [11.19, 6.26, 8.44], [0.73, 12.42, 3.6], [11.6, 9.7, 10.41], [3.24, 7.22, 4.25], [3.38, 11.13, 9.63], [5.54, 0.89, 12.14], [8.81, 8.88, 13.85], [12.95, 4.95, 4.73], [8.5, 3.4, 9.79], [6.16, 13.41, 8.51], [7.4, 11.47, 0.56], [0.02, 8.56, 9.86], [7.16, 9.81, 4.06], [3.83, 13.32, 6.15], [13.39, 7.11, 1.61], [13.78, 12.89, 11.41], [8.55, 7.15, 10.77], [11.17, 4.47, 12.03], [6.07, 7.51, 2.17], [9.09, 1.34, 0.81], [2.3, 12.17, 11.8], [10.53, 1.97, 3.89], [3.55, 2.86, 0.38], [3.99, 3.76, 11.98], [6.41, 6.13, 6.35], [2.68, 4.99, 1.23], [11.28, 4.04, 1.31], [8.66, 12.32, 10.72]], "Se": [[3.07, 0.55, 11.63], [12.68, 2.87, 3.08], [1.71, 1.48, 1.11], [6.15, 12.67, 10.8], [13.04, 13.69, 4.95], [9.33, 0.9, 10.1], [10.71, 4.92, 5.9], [0.43, 5.18, 0.48], [1.55, 7.78, 11.68], [8.65, 3.84, 12.48], [9.1, 3.38, 2.52], [6.31, 13.46, 1.1], [4.94, 10.54, 3.33], [5.12, 8.21, 6.68], [12.21, 8.41, 0.06], [2.13, 4.17, 10.52], [4.79, 9.33, 10.41], [13.61, 1.37, 10.98], [6.06, 0.13, 4.7], [11.74, 6.54, 3.16], [4.62, 4.7, 7.32], [6.36, 9.61, 13.54], [11.15, 3.75, 9.54], [6.34, 5.6, 3.79], [8.83, 10.38, 2.18], [5.51, 2.77, 1.62], [10.22, 13.76, 2.64], [5.58, 2.79, 10.49], [2.63, 4.79, 3.59], [12.93, 11.01, 2.62], [2.64, 1.3, 4.87], [1.64, 9.74, 8.45], [4.55, 1.05, 7.88], [8.15, 6.36, 8.53], [2.86, 11.65, 0.26], [11.19, 9.02, 8.02], [12.47, 11.96, 9.61], [9.43, 12.87, 6.47], [8.09, 6.59, 0.87], [12.45, 12.25, 13.31], [1.79, 10.86, 5.06], [6.06, 11.34, 7.41], [1.65, 6.95, 6.12], [9.17, 12.35, 13.12], [11.4, 1.85, 13.68], [4.03, 6.92, 0.48], [8.32, 9.46, 10.41], [10.86, 6.82, 11.25], [13.81, 6.32, 8.87], [8.14, 2.6, 6.92], [1.46, 13.26, 7.92], [0.07, 2.89, 7.36], [1.41, 8.27, 2.54]]}}, "density": {"method": "The volume that VASP's r²SCAN+rVV10 gave after the learned potential's quench.", "known_error": "It was about 4% under the measured density in 32 chalcogenide glasses and films.", "g_per_cm3": 4.71}, "thermal_conductivity": {"method": "Calculated by the harmonic theory of Allen and Feldman, in r²SCAN+rVV10 without spin, by our plane-wave PAW DFT code. That relaxed the cell's atoms again at its volume, to 0.003 eV/Å, and found its force constants by perturbation theory, at 300 eV and Γ. They were interpolated to 4×4×4 wavevectors, with the long-ranged forces of the Born charges. A mode's diffusivity sums its couplings to the others by the heat flux, and we gave that sum's delta function a Gaussian's standard deviation of 0.41 meV, which is four spacings of the lower half of the modes. The modes have Bose–Einstein statistics, and the structure is frozen at every temperature. Anharmonicity, the long free paths of sound waves, any electrons' heat and a film's interfaces are left out.", "known_error": "It usually reads low, and it failed its check on changes. For about 35 chalcogenide glasses and films at room temperature, it gave a median of about 0.75 of the measured value, and 0.6 to 1.15 for eight in ten. Most bulk selenides read about 0.7, as did Ge₂Sb₂Te₅, the best-measured film, while one laboratory's films and two Te-rich glasses mostly read high. It followed the changes among bulk Ge–Ga–Se glasses, but among like tellurides it did worse than assuming none. Other temperatures are unchecked, and many such glasses soften or crystallise below 600 K.", "at_300_k_w_per_m_k": 0.202, "along_x_y_and_z_at_300_k_w_per_m_k": [0.18, 0.197, 0.228], "by_temperature_w_per_m_k": {"100 K": 0.178, "150 K": 0.192, "200 K": 0.197, "250 K": 0.2, "300 K": 0.202, "400 K": 0.203, "500 K": 0.204, "600 K": 0.204}}, "dielectric_response": {"method": "Perturbation theory in r²SCAN+rVV10 by our DFT code, on one shifted k-point, with the ions' part from the harmonic modes at Γ. One soft mode can dominate that part in a cell.", "known_error": "These weren't checked against measurements, and defect levels in a quenched cell's gap can inflate them. In 99 chalcogenide cells the electronic constant was a median 6% above that of a method in VASP, and the static one 9%. In this cell, the program warned that the k-points may be too few for this response.", "electronic_dielectric_constant": 11.1, "static_dielectric_constant": 22.6, "mean_born_charges_e": {"Ge": 2.26, "Se": -2.01}}, "run_times": ["r²SCAN+rVV10 relaxation, perturbation theory with a field and Allen–Feldman sums in our DFT code (100 atoms): 1,079 s on 16 vCPUs (AMD EPYC)."]}